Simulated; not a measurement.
{"formula": "K2Pb2S3", "space_group": "I2_13", "property": "refractive index and optical absorption", "method": {"name": "r²SCAN+rVV10 by independent particles, moved to HSE06's gap, without excitons, local fields, phonons or spin–orbit coupling", "program": "dft", "known_error": "In our tests on 54 crystals with direct gaps over 1.2 eV, it missed the refractive index measured below the gap by 3% on average, while Abbe numbers were about a quarter too high, and absorption near the edge was often only half the measured."}, "notes": ["The onsets share the error of HSE06's gap. In our tests on 56 compounds of Tl, Pb or Bi, HSE06 without spin–orbit coupling missed the measured gap by 0.5 eV on average, and was usually too wide.", "Coordinates of k are in the reciprocal axes of the conventional cell.", "The remaining notes are on the crystal's structure and ground state.", "Without spin–orbit coupling, the gap in r²SCAN+rVV10 of a compound of Pb, Bi or Po can be far wider than the real one, as it is in PbTe and Bi₂Te₃.", "With spin–orbit coupling a gap in r²SCAN+rVV10 is usually too narrow, so it needn't be nearer the real one than the gap without."], "caution": "Some of these results are doubtful; see the notes after them.", "values": {"refractive_index_at_long_wavelengths": 2.52, "electronic_permittivity": 6.37, "refractive_index_at_589_nm": 2.99, "abbe_number": null, "onset_of_direct_absorption_at_1_per_μm_eV": 2.27, "onset_above_band_gap_eV": 0.05, "onset_of_direct_absorption_at_10_per_μm_eV": 2.41, "direct_absorption_at_589_nm_per_μm": 0, "efficiency_of_an_ideal_solar_cell_0.5_μm_thick_by_direct_absorption_percent": 16.6}, "structure": {"cell": {"a": 9.415}, "sites": [["K", "8a", 0.0538, 0.0538, 0.0538], ["Pb", "8a", 0.2789, 0.2789, 0.2789], ["S", "12b", 0.3398, 0, 0.25]], "relaxed_in": "r²SCAN+rVV10", "starting_structure": "a calculated one, made by putting other elements into a structure from the Materials Project or the Crystallography Open Database and relaxing it with the learned potential PET-OMat"}, "ground_state": {"method": "r²SCAN+rVV10", "program": "dft", "energy_above_hull_meV_per_atom": 44, "magnetic_order": "none"}, "notes_on_the_results": {"notes": ["Every transition is moved up by 0.35 eV, which makes the least direct gap 2.27 eV, as in HSE06. The band gap in HSE06 is 2.23 eV, and without phonons nothing is absorbed between the two.", "The transition across r²SCAN+rVV10's least direct gap, at a point near k = (0.5, 0, 0), is allowed: its Kane energy 2|p|²/m is 1.32 eV, as a mean over polarisations.", "Up to 9 eV, the mean ε₂, smoothed by 0.1 eV, has peaks of 9.1 at 4.4 eV, 7.0 at 5.1 eV and 4.2 at 7.9 eV.", "The index rises by 0.4619 from 656 to 486 nm, for an Abbe number of 4.3, which doesn't count, since the crystal absorbs at or near those wavelengths.", "Sunlight (AM1.5G) offers 10.2 mA/cm² above the band gap of 2.23 eV, of which a film 500 nm thick on a mirror, with no reflection at its front, absorbs 9.4. With only the radiative loss of a perfect absorber with that gap, a film's efficiency would be 16.6%.", "Spin–orbit coupling, which is left out, narrows the least direct gap by 0.71 eV, and may move the onsets by as much. The absorption at 589 nm could then be much stronger. A solar cell's efficiency could be far from this one.", "The remaining notes are on the crystal's structure and ground state.", "The crystal lies 44 meV per atom above another structure of this formula, one from our own calculations in space group Fdd2."]}, "run_times": {"this_property": ["HSE06 single point with band energies (14 atoms, 3×3×3 k-mesh, bands at 6 k-points): 44 s on 16 vCPUs (AMD EPYC).", "r²SCAN+rVV10 single point with independent-particle optics (14 atoms, 4×4×4 k-mesh, 138 bands, k·p interpolation between the k-points): 27 s on 4 vCPUs (AMD EPYC).", "r²SCAN+rVV10 single point with independent-particle optics (14 atoms, 4×4×4 k-mesh, 1 k-point for the optics, 27 empty bands): 19 s on 4 vCPUs (AMD EPYC).", "Together these used 15 vCPU-minutes."]}}